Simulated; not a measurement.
{"formula": "Ca5Ag6In", "space_group": "Immm", "property": "Bader charges", "method": {"name": "r²SCAN, with Bader's analysis of the density", "program": "our DFT code", "known_error": "In our tests on over 100 crystals, our DFT code's and VASP's mean charges of an element differed by 0.01 e in the median, and by about 0.3 e at most, in perchlorates, where our DFT code's match a calculation with all the electrons."}, "notes": ["Sites are numbered by element in the order of the structure's list, and are given only where an element's atoms differ by 0.05 e or more.", "A Bader charge is not an oxidation state: in a salt it's usually smaller, and in an alloy it also counts how the atoms share the space.", "Our own script averages the atoms' charges, and gives any maximum of the density on a bond between two like atoms of a non-metal or metalloid to those atoms.", "Electrons between the atoms, as in an electride, count as an atom's unless the density has a maximum there."], "values": {"mean_charges_e": {"Ca": 1.34, "Ag": -1.12, "In": -0.01}, "charges_of_unlike_sites_e": {"Ag1": -0.99, "Ag2": -1.19}, "mean_basin_volumes_Å3": {"Ca": 14.7, "Ag": 31.5, "In": 24.9}}, "structure": {"cell": {"a": 5.124, "b": 7.34, "c": 15.281}, "sites": [["Ca", "2a", 0, 0, 0], ["Ca", "4i", 0, 0, 0.335], ["Ca", "4j", 0.5, 0, 0.1688], ["Ag", "4h", 0, 0.2428, 0.5], ["Ag", "8l", 0, 0.258, 0.1593], ["In", "2d", 0.5, 0, 0.5]], "relaxed_in": "r²SCAN", "starting_structure": "a calculated one from the Alexandria database"}, "ground_state": {"method": "r²SCAN", "program": "our DFT code", "energy_above_hull_meV_per_atom": 80, "magnetic_order": "none"}, "notes_on_the_results": {"notes": ["The remaining notes are on the crystal's structure and ground state.", "The crystal's relaxation began in space group C2/m with 12 atoms in the primitive cell, and ended within 0.03 Å of the higher symmetry of space group Immm."]}, "run_times": {"this_property": ["Our DFT code, r²SCAN single point with Bader charges (12 atoms, 320 k-points): 14 s on 16 vCPUs (AMD EPYC)."]}}